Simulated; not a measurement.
{"formula": "Ag2MgSiS4", "space_group": "I-4", "property": "lattice thermal conductivity", "of": {"temperature_K": 300}, "method": {"name": "the phonons' Boltzmann equation with three-phonon, four-phonon and isotope scattering, and wave-like tunnelling between branches, on forces from r²SCAN", "program": "The DFT code, phono3py 4.13 and FourPhonon 1.3, with our own scripts for the force constants", "known_error": "In our test of r²SCAN near 300 K on 7 crystals with such strongly damped phonons, it was typically a factor of 1.4 from the measured value, and mostly too low."}, "notes": ["The crystal is taken as perfectly ordered, and any mixing of its elements on one kind of site, as in a solid solution, would usually lower the conductivity, and greatly if their masses differ widely.", "The conductivity is a mean over directions, for the perfect lattice as it is at 0 K, whether or not that survives to this temperature.", "The force constants were fitted to the forces in 178 randomly displaced supercells, with Born charges found by perturbation theory with r²SCAN.", "The strongest bonds set the cubic forces' share, which says little of a loosely held atom.", "The carriers' medians are weighted by the heat that each mode carries, and that of the free path needn't be the product of the other two. These medians follow whichever modes still carry the heat, so more scattering can raise them.", "Branches are counted from the lowest at each wavevector.", "The phonons' mesh has 1,210 wavevectors, and a listed mode's share of the heat is that of all its equivalent wavevectors together. The modes nearest Γ also stand for the longer waves that the mesh misses, so their shares, and those of the lowest frequencies, depend on the mesh. The four-phonon rates are sampled at random, so the lifetime and share of a mode that is scattered mostly that way can be far off.", "Tunnelling between branches is in the conductivity, and is left out of the shares of the heat and of the medians.", "The grains' walls are taken to scatter every phonon. The values by axis within one grain have the bulk crystal's tunnelling.", "An element's sites are numbered in the order in which the structure lists them.", "Wavevectors q are in the reciprocal axes of the conventional cell.", "The remaining notes are on the crystal's structure and ground state.", "r²SCAN puts Cu's and Ag's filled d levels too high, so such a compound's gap is typically 0.6 to 1.1 eV too narrow, and can close."], "caution": "Some of these results are doubtful; see the notes after them.", "values": {"conductivity_W_per_m_K": 0.7, "conductivity_by_axis_W_per_m_K": {"a": 0.73, "b": 0.73, "c": 0.64}, "isotopically_pure_conductivity_W_per_m_K": 0.71, "conductivity_in_100_nm_grains_W_per_m_K": 0.63, "conductivity_by_axis_within_one_100_nm_grain_W_per_m_K": {"a": 0.66, "b": 0.66, "c": 0.58}, "frequency_below_which_heat_is_carried_in_100_nm_grains_cm-1": {"50%": 41, "90%": 238}, "percent_of_heat_by_the_lowest_three_branches_in_100_nm_grains": 50, "lattice_thermal_diffusivity_mm2_per_s": 0.42, "isochoric_heat_capacity_MJ_per_m3_K": 1.68, "heat_carriers": {"median_free_path_nm": 4.3, "median_speed_km_per_s": 1.5, "median_lifetime_ps": 3.9, "percent_of_heat_capacity_that_carries_half_the_heat": 2.0}, "frequency_below_which_heat_is_carried_cm-1": {"50%": 38, "90%": 225}, "percent_of_heat_by_frequency_cm-1": {"0 to 50": 65, "50 to 100": 10, "100 to 150": 10, "150 to 200": 3, "200 to 250": 4, "250 to 300": 3, "300 to 350": 2, "over 350": 3}, "percent_of_heat_by_branch": {"1": 21, "2": 22, "3": 12, "4": 6, "5": 10, "6": 4, "7 to 24": 25}, "modes_that_carry_the_most_heat": [{"branch": 1, "at": "q = (1/11, 0, 1/5)", "equivalent_wavevectors": 8, "frequency_cm-1": 14, "speed_km_per_s": 1.6, "lifetime_ps": 35, "percent_of_heat": 4.3}, {"branch": 2, "at": "q = (1/11, 0, 0)", "equivalent_wavevectors": 4, "frequency_cm-1": 12, "speed_km_per_s": 2.3, "lifetime_ps": 32, "percent_of_heat": 4.2}, {"branch": 3, "at": "q = (1/11, 0, 0)", "equivalent_wavevectors": 4, "frequency_cm-1": 24, "speed_km_per_s": 4.2, "lifetime_ps": 7.1, "percent_of_heat": 3.1}, {"branch": 3, "at": "q = (0, 0, 1/5)", "equivalent_wavevectors": 2, "frequency_cm-1": 27, "speed_km_per_s": 3.7, "lifetime_ps": 14, "percent_of_heat": 2.9}, {"branch": 1, "at": "q = (1/11, 1/11, 0)", "equivalent_wavevectors": 4, "frequency_cm-1": 13, "speed_km_per_s": 1.7, "lifetime_ps": 32, "percent_of_heat": 2.0}, {"branch": 1, "at": "q = (1/11, 0, 0)", "equivalent_wavevectors": 4, "frequency_cm-1": 10, "speed_km_per_s": 2.0, "lifetime_ps": 19, "percent_of_heat": 1.9}, {"branch": 2, "at": "q = (1/11, 0, 1/5)", "equivalent_wavevectors": 8, "frequency_cm-1": 20, "speed_km_per_s": 2.1, "lifetime_ps": 8.6, "percent_of_heat": 1.9}, {"branch": 2, "at": "q = (1/11, 1/11, 1/5)", "equivalent_wavevectors": 8, "frequency_cm-1": 18, "speed_km_per_s": 1.7, "lifetime_ps": 14, "percent_of_heat": 1.7}], "heat_capacity_weighted_anharmonic_linewidth_percent_of_frequency": 4.8, "cubic_forces_at_classical_thermal_displacements_percent_of_harmonic": 21, "four_phonon_percent_of_heat_carrying_phonons_scattering": 34, "tunnelling_percent_of_conductivity": 24}, "structure": {"cell": {"a": 5.714, "c": 10.617}, "sites": [["Ag", "2a", 0, 0, 0], ["Ag", "2c", 0, 0.5, 0.25], ["Mg", "2b", 0, 0, 0.5], ["Si", "2d", 0, 0.5, 0.75], ["S", "8g", 0.2088, 0.276, 0.6348]], "relaxed_in": "r²SCAN", "starting_structure": "a calculated one from the Alexandria database"}, "ground_state": {"method": "r²SCAN", "program": "dft", "energy_above_hull_meV_per_atom": 6, "magnetic_order": "none"}, "notes_on_the_results": {"notes": ["The conductivity would be 59% higher without four-phonon scattering, and 1% lower in the relaxation-time approximation.", "Our own correction for the longest sound waves, which phono3py's mesh samples poorly, gives 8% of the conductivity.", "Tunnelling isn't calculated again for the mean values without four-phonon scattering, with one isotope of each element and in grains, but is held at 0.17 W/(m K).", "By the fitted force constants, the lowest optical mode at Γ is 32 cm⁻¹, moving the atoms mostly perpendicular to c, with 82% of its kinetic energy on Ag (44% on Ag2 and 38% on Ag1) and 15% on S; and the lowest mode of the waves that double the cell, at q = (1/2, 0, 1/2), is 33 cm⁻¹, with 82% of its kinetic energy on Ag (56% on Ag2 and 25% on Ag1) and 15% on S. Under 40 cm⁻¹ the fit can be off by tens of cm⁻¹, and can hide a weak instability.", "At 300 K its phonons are strongly damped. Heat then also shifts their frequencies, which is left out, and can change the value by a third or more.", "A separate calculation of its harmonic spectrum, by frozen waves, found no imaginary mode at its own wavevectors."]}, "run_times": {"this_property": ["Drawing of randomly displaced supercells: 1 s on 4 vCPUs (Intel Xeon).", "r²SCAN single point, 66 runs: from 9 s to 21 s (both of those: 40 atoms, 9 k-points) on 16 vCPUs, summing to 13 min.", "r²SCAN single point, 116 runs: from 13 s (24 atoms, 12 k-points) to 60 s (32 atoms, 12 k-points) on 4 vCPUs, summing to 44 min.", "r²SCAN DFPT permittivity and Born charges with their ground state (8 atoms, 5×5×5 k-mesh, further k-points of its own for the field's response): 17 s on 16 vCPUs (AMD EPYC).", "phono3py and FourPhonon, phonon Boltzmann transport with three-phonon scattering and randomly sampled four-phonon processes, after a fit of force constants to given forces (8 atoms, 1,210 three-phonon q-points): 3.1 min on 16 vCPUs (AMD EPYC).", "Together these used 7.4 vCPU-hours."]}}